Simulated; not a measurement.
{"formula": "Bi2HgIrO8", "space_group": "Cmmm", "property": "band gap", "method": {"name": "HSE06, without phonons or spin–orbit coupling", "program": "dft", "known_error": "In our tests HSE06 left no gap in two magnets that are measured to have one of about 1 eV or more."}, "notes": ["The calculation keeps the crystal's symmetry, so it could miss a gap that needs orbitals or charges to order, or atoms to pair.", "Spin–orbit coupling, which is left out, can open a gap in a partly filled 4d or 5d shell.", "An atomic sphere holds only a third to three quarters of a 4d or 5d ion's spin.", "The remaining notes are on the crystal's structure and ground state.", "Without a U, r²SCAN can turn an insulating oxide or halide with moments into a metal.", "The magnetic orders were compared without spin–orbit coupling, which is strong on Ir, and can change which is lowest.", "r²SCAN can give a metal moments that are too large, or that the real one lacks, and can choose the wrong order."], "structure": {"cell": {"a": 6.727, "b": 6.899, "c": 7.111}, "sites": [["Bi", "4k", 0, 0, 0.2549], ["Hg", "2b", 0.5, 0, 0], ["Ir", "2c", 0.5, 0, 0.5], ["O", "4g", 0.1899, 0, 0], ["O", "4h", 0.2142, 0, 0.5], ["O", "8n", 0, 0.3159, 0.2951]], "relaxed_in": "r²SCAN", "starting_structure": "a calculated one from the Alexandria database"}, "values": {"band_gap_eV": 0.0, "sizes_of_the_largest_moments_within_atomic_spheres_μB": {"Ir": 0.91, "O": 0.16}}, "ground_state": {"method": "r²SCAN", "program": "dft", "energy_above_hull_meV_per_atom": 87, "band_gap_eV": 0.0, "band_gap_with_spin_orbit_eV": 0.0, "magnetic_order": "antiferromagnetic"}, "notes_on_the_results": {"notes": ["The remaining notes are on the crystal's structure and ground state.", "The crystal's relaxation began in space group P2/m with 12 atoms in the primitive cell, and ended within 0.03 Å of the higher symmetry of space group Cmmm."]}, "run_times": {"this_property": ["HSE06 single point with band energies (24 atoms, 48 k-points, bands at 10 k-points, spin-polarised): 3.7 min on 16 vCPUs (Intel Xeon).", "HSE06 single point with band energies (24 atoms, 48 k-points, bands at 10 k-points, spin-polarised): 3.2 min on 32 vCPUs (Intel Xeon).", "PBEsol+U single point, 5 runs (24 atoms, 9 k-points, spin-polarised): 6 to 30 s each on 4 vCPUs, summing to 81 s.", "PBEsol+U search for the lowest filling of the orbitals (24 atoms, 9 k-points, spin-polarised, light settings): 45 s on 4 vCPUs (Intel Xeon).", "Together these used 2.8 vCPU-hours."]}}